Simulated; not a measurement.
{"formula": "PtCu4", "space_group": "I4/m", "property": "plasma frequency and Fermi velocity", "method": {"name": "r²SCAN", "program": "The DFT code and BoltzTraP2 26.3.1", "known_error": "In our tests on 28 metals, its plasma frequencies missed the measured ones by 13% in the median and were mostly too high, most of all in the magnets Fe and FeSn, at 1.7 and 2.6 times the measured."}, "notes": ["BoltzTraP2 interpolated the bands from 1272 irreducible k-points. The sums over the Fermi surface are at 300 K, without spin–orbit coupling. The plasma frequency is Drude's, unscreened. All electrons are taken to have one mean free path λ, which isn't calculated. Correlations that make electrons heavier are left out."], "structure": {"cell": {"a": 5.759, "c": 3.716}, "sites": [["Pt", "2a", 0, 0, 0], ["Cu", "8h", 0.1967, 0.4042, 0]], "relaxed_in": "r²SCAN", "starting_structure": "a calculated one from the Alexandria database"}, "values": {"plasma_frequency_eV": 6.68, "rms_fermi_velocity_1e5_m_per_s": 8.39, "resistivity_times_mean_free_path_1e-16_ohm_m2": 9.47, "lowest_plasma_frequency_eV": 6.54, "highest_plasma_frequency_eV": 6.75, "resistivity_times_mean_free_path_along_best_axis_1e-16_ohm_m2": 9.23, "resistivity_times_mean_free_path_along_worst_axis_1e-16_ohm_m2": 9.97}, "ground_state": {"method": "r²SCAN", "program": "dft", "energy_above_hull_meV_per_atom": 20, "magnetic_order": "none"}, "notes_on_the_results": {"notes": ["The plasma frequency is 6.75 eV in the ab plane and 6.54 along c, with a root mean square of 6.68. On their own k-mesh, these sums have 0.30 states per eV and atom at the Fermi level.", "The resistivity times λ is 9.23 × 10⁻¹⁶ Ω m² in the ab plane and 9.97 along c, with a harmonic mean of 9.47."]}, "run_times": {"this_property": ["r²SCAN single point with band energies, 4 runs (5 atoms, 768 k-points): from 11 s (bands at 168 k-points) to 24 s (bands at 320 k-points) on 4 vCPUs (AMD EPYC), summing to 76 s.", "r²SCAN single point with band energies (5 atoms, 768 k-points, bands at 1,272 k-points): 13 s on 16 vCPUs (AMD EPYC).", "BoltzTraP2, band interpolation and Boltzmann transport, 3 runs (5 atoms, 4 bands): from 8 s (168 irreducible k-points) to 18 s (1,272 irreducible k-points) on 4 vCPUs (AMD EPYC), summing to 36 s.", "Together these used 11 vCPU-minutes."]}}